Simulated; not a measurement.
{"formula": "LaPtCu", "space_group": "P-6m2", "property": "Bader charges", "method": {"name": "r²SCAN, with Bader's analysis of the density", "program": "our DFT code", "known_error": "In our tests on over 100 crystals, our DFT code's and VASP's mean charges of an element differed by 0.01 e in the median, and by about 0.3 e at most, in perchlorates, where our DFT code's match a calculation with all the electrons."}, "notes": ["A Bader charge is not an oxidation state: in a salt it's usually smaller, and in an alloy it also counts how the atoms share the space.", "Our own script averages the atoms' charges, and gives any maximum of the density on a bond between two like atoms of a non-metal or metalloid to those atoms.", "Electrons between the atoms, as in an electride, count as an atom's unless the density has a maximum there.", "The values leave out spin–orbit coupling."], "structure": {"cell": {"a": 4.363, "c": 3.932}, "sites": [["La", "1a", 0, 0, 0], ["Pt", "1d", "1/3", "2/3", 0.5], ["Cu", "1f", "2/3", "1/3", 0.5]], "relaxed_in": "r²SCAN", "starting_structure": "a calculated one from the Alexandria database"}, "values": {"mean_charges_e": {"La": 1.62, "Pt": -1.35, "Cu": -0.28}, "mean_basin_volumes_Å3": {"La": 21.3, "Pt": 26.6, "Cu": 16.9}}, "ground_state": {"method": "r²SCAN", "program": "our DFT code", "energy_above_hull_meV_per_atom": 49, "magnetic_order": "none"}, "notes_on_the_results": {"notes": ["The remaining notes are on the crystal's structure and ground state.", "Another structure of this formula, one from Alexandria in space group P6_3/mmc, lies 12 meV per atom below the crystal."]}, "run_times": {"this_property": ["Our DFT code, r²SCAN single point with Bader charges (3 atoms, 3,825 k-points): 24 s on 4 vCPUs (AMD EPYC)."]}}